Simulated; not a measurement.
{"formula": "Ga4SnSe7", "space_group": "Pc", "property": "relaxed structure and ground state", "method": {"name": "OFR2", "program": "VASP 6.6.1", "in_general": "The crystal is relaxed with density functional theory in VASP, a plane-wave PAW code, using OFR2, a meta-GGA functional that takes the density's Laplacian in place of the orbitals' kinetic energy, with spin. DFT starts from a learned potential's guess (PET-MAD or PET-OMat) where that lies near the starting structure, and from the starting structure too where the guess goes far. A few collinear magnetic orders are tried wherever a moment survives, and the relaxation keeps the starting symmetry unless such an order lowers it. All this is at 0 K, for perfectly ordered crystals, without zero-point energy, spin–orbit coupling, a Hubbard U or long-range dispersion forces. VASP gives the energies, forces and stresses, and our own optimiser moves the atoms and the cell, with the stress corrected for the finite cutoff. In our tests 14 of 17 magnets with up to four atoms gave a result, for 4 to 38 core-hours each, and most larger ones hadn't after three hours on 16 CPUs. Its stress missed its energy's slope by enough to move the volumes of elemental H, Mn and Fe by 4 to 5%, and its forces on Zr were noisy by up to 0.08 eV/Å. Two elements that it doesn't take here converged in it to energies that seem too low by over 0.1 eV per atom, and a compound could do the same.", "caveats": ["In our tests this functional took one or more elements, which it isn't run on, to energies that seem too low by over 0.1 eV per atom. A compound could do the same."]}, "values": {"volume_Å3_per_atom": 26.17, "density_g_per_cm3": 5.02, "formation_energy_eV_per_atom": -0.6, "band_gap_eV": 1.85, "least_direct_gap_eV": 1.93, "magnetic_order": "none"}, "structure": {"cell": {"a": 7.57, "b": 6.664, "c": 13.013, "beta": 106.87}, "sites": [["Ga", "2a", 0, 0.0626, 0], ["Ga", "2a", 0.2498, 0.4233, 0.5073], ["Ga", "2a", 0.3726, 0.247, 0.2424], ["Ga", "2a", 0.5037, 0.0729, 0.003], ["Sn", "2a", 0.8474, 0.3641, 0.1957], ["Se", "2a", 0.0915, 0.0552, 0.1944], ["Se", "2a", 0.2114, 0.2446, 0.9222], ["Se", "2a", 0.3756, 0.4126, 0.6953], ["Se", "2a", 0.4892, 0.269, 0.4392], ["Se", "2a", 0.6098, 0.0501, 0.1971], ["Se", "2a", 0.7297, 0.2708, 0.9545], ["Se", "2a", 0.953, 0.2741, 0.4335]], "relaxed_in": "OFR2", "starting_structure": "a measured one from the Crystallography Open Database", "before_relaxation": {"space_group": "Pc", "cell": {"a": 7.577, "b": 6.666, "c": 13.023, "beta": 106.68}, "sites": [["Ga", "2a", 0, 0.0616, 0], ["Ga", "2a", 0.2491, 0.4235, 0.5075], ["Ga", "2a", 0.3723, 0.2482, 0.2421], ["Ga", "2a", 0.5039, 0.0732, 0.0023], ["Sn", "2a", 0.8464, 0.3718, 0.1912], ["Se", "2a", 0.09, 0.0601, 0.1941], ["Se", "2a", 0.2121, 0.2449, 0.9241], ["Se", "2a", 0.3688, 0.412, 0.6948], ["Se", "2a", 0.4854, 0.2689, 0.439], ["Se", "2a", 0.6092, 0.056, 0.1958], ["Se", "2a", 0.7288, 0.2666, 0.9505], ["Se", "2a", 0.9546, 0.2755, 0.4351]]}}, "measured": ["Measured at an unlisted temperature: a = 7.577 Å, b = 6.666 Å, c = 13.023 Å and β = 106.68° (Luo et al., Chemistry of Materials, 2014; COD 4001921). The relaxed volume is 0.3% smaller. In the measured cell, the relaxed fractional coordinates put every atom within 0.08 Å of its measured place."], "notes_on_the_results": {"notes": ["Relaxed Ga₄SnSe₇: space group Pc, 24 atoms in the primitive cell, 26.17 Å³ per atom, 5.02 g/cm³", "Neighbours: Ga1, Ga2, Ga3 and Ga4 have 4 Se at 2.35 to 2.46 Å [GaSe₄ tetrahedron, angles 101 to 121°]. Sn has 4 Se at 2.76 to 3.07 Å [SnSe₄, all to one side, with angles of 80 to 157°]. Se1, Se5, Se6 and Se7 have 2 Ga at 2.39 to 2.43 Å (100 to 104° apart) and 1 Sn at 2.76 to 3.07 Å. Se2 and Se4 have 3 Ga at 2.42 to 2.46 Å. Se3 has 2 Ga at 2.35 Å (102° apart). The shortest Ga–Sn distance is 3.61 Å and Ga–Ga 3.66 Å.", "Formation energy: −0.600 eV per atom, from α-Ga (space group Cmce), grey Sn (space group Fd-3m) and trigonal Se (space group P3_121).", "Magnetism: no moments survive from a start with parallel spins.", "Band gap (OFR2): 1.85 eV, indirect, from the zone-boundary point k = (0.5, 0, 0) to Γ. The least direct gap is 1.93 eV, at Γ. Here k is in the reciprocal axes of the conventional cell."]}, "run_times": {"this_calculation": ["The learned potential PET-MAD, first guess at the structure, which DFT may not use (24 atoms): 11 s on 4 vCPUs (AMD EPYC).", "VASP, OFR2 single point, 2 runs (24 atoms): 4.4 min (12 k-points, spin-polarised, light settings) and 6.5 min (36 k-points) on 16 vCPUs.", "The learned potential PET-OMat, finite-difference Hessian to precondition DFT's relaxation (24 atoms): 10 s on 4 vCPUs (AMD EPYC).", "VASP, OFR2 relaxation (24 atoms, 12 k-points, 5 steps): 22 min on 16 vCPUs (AMD EPYC).", "VASP, OFR2 single point with band energies (24 atoms, 18 k-points, bands at 106 k-points): 39 min on 16 vCPUs (AMD EPYC).", "Together these used 19 vCPU-hours."]}}